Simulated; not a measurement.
{"formula": "Rb2ThF6", "space_group": "P-62m", "property": "second-order optical susceptibility", "method": {"name": "r²SCAN perturbation theory to third order, for the electrons at low frequency with the ions held", "program": "The DFT code, with our own scripts for the figures over directions", "known_error": "In our tests on 17 crystals with gaps over 1.5 eV in r²SCAN, a main entry was typically 15% from the one measured with infrared light and at worst 3 times it, in NaNO₂, and small entries were far rougher."}, "notes": ["The response has local fields but no excitons, and keeps r²SCAN's own gap, which is about 7.2 eV on its k-mesh, though a mesh can miss the band edges.", "d is half of χ⁽²⁾, in Voigt's notation with x along a and z along c. Symmetry, and Kleinman's at low frequency, gives the entries that aren't listed, and all change sign in the inverted crystal.", "A powder's d is Kurtz and Perry's root mean square over orientations, which ignores phase matching. The largest d is a size, without its sign.", "Miller's ratio is the powder's d over the cube of the mean linear susceptibility.", "The tests that give the known error had no compound of Th.", "The values leave out spin–orbit coupling.", "The remaining notes are on the crystal's structure and ground state.", "The gap of a halide in r²SCAN is typically 25 to 35% too narrow, by our tests."], "structure": {"cell": {"a": 6.854, "c": 3.837}, "sites": [["Rb", "2c", "1/3", "2/3", 0], ["Th", "1b", 0, 0, 0.5], ["F", "3f", 0.2201, 0, 0], ["F", "3g", 0.6657, 0, 0.5]], "relaxed_in": "r²SCAN", "starting_structure": "a measured one from the Crystallography Open Database"}, "values": {"powder_d_pm_per_V": 0.32, "largest_d_with_pump_and_harmonic_polarised_alike_pm_per_V": 0.46, "light_polarised_for_that_d": "along a", "d_pm_per_V": {"d11": -0.46}, "refractive_indices_for_light_polarised": {"across c": 1.503, "along c": 1.533}, "miller_ratio_pm_per_V": 0.15}, "ground_state": {"method": "r²SCAN", "program": "dft", "energy_above_hull_meV_per_atom": 0, "magnetic_order": "none"}, "run_times": {"this_property": ["r²SCAN DFPT Raman tensors and χ⁽²⁾ with their ground state (9 atoms, 36 k-points, 45-point k-mesh for the density and further k-points of its own for the field's response): 22 s on 16 vCPUs (AMD EPYC)."]}}